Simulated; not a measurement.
{"formula": "C17H10N2O4", "space_group": "P-1", "property": "Bader charges", "method": {"name": "r²SCAN+rVV10, with Bader's analysis of the density", "program": "our DFT code", "known_error": "In our tests on over 100 crystals, our DFT code's and VASP's mean charges of an element differed by 0.01 e in the median, and by about 0.3 e at most, in perchlorates, where our DFT code's match a calculation with all the electrons."}, "notes": ["Sites are numbered by element in the order of the structure's list, and are given only where an element's atoms differ by 0.05 e or more.", "A Bader charge is not an oxidation state: in a salt it's usually smaller, and in an alloy it also counts how the atoms share the space.", "Our own script averages the atoms' charges, and gives any maximum of the density on a bond between two like atoms of a non-metal or metalloid to those atoms.", "The remaining notes are on the crystal's structure and ground state.", "In a crystal of molecules, the gap in r²SCAN+rVV10 was typically 35 to 45% narrower than by G₀W₀ in our tests."], "structure": {"cell": {"a": 7.449, "b": 9.189, "c": 10.185, "alpha": 104.75, "beta": 98.6, "gamma": 93.92}, "sites": [["C", "2i", 0.0124, 0.4233, 0.2176], ["C", "2i", 0.0499, 0.336, 0.0933], ["C", "2i", 0.0765, 0.6966, 0.0268], ["C", "2i", 0.1526, 0.5177, 0.7739], ["C", "2i", 0.1364, 0.8315, 0.5903], ["C", "2i", 0.1691, 0.4273, 0.3272], ["C", "2i", 0.1614, 0.8561, 0.4642], ["C", "2i", 0.2339, 0.2861, 0.1193], ["C", "2i", 0.1991, 0.942, 0.7142], ["C", "2i", 0.2444, 0.6387, 0.0193], ["C", "2i", 0.2514, 0.9936, 0.4672], ["C", "2i", 0.2813, 0.5502, 0.8951], ["C", "2i", 0.2969, 0.0541, 0.3534], ["C", "2i", 0.2926, 0.0801, 0.7165], ["C", "2i", 0.3175, 0.1026, 0.5911], ["C", "2i", 0.4114, 0.2343, 0.56], ["C", "2i", 0.4514, 0.2975, 0.3371], ["H", "2i", 0.0491, 0.7686, 0.122], ["H", "2i", 0.0705, 0.7229, 0.5902], ["H", "2i", 0.1134, 0.7698, 0.3682], ["H", "2i", 0.183, 0.4533, 0.6765], ["H", "2i", 0.1776, 0.9205, 0.811], ["H", "2i", 0.3477, 0.6646, 0.1116], ["H", "2i", 0.3428, 0.1641, 0.8134], ["H", "2i", 0.4129, 0.5075, 0.891], ["H", "2i", 0.4644, 0.6044, 0.5917], ["H", "2i", 0.5278, 0.2382, 0.2605], ["O", "2i", 0.1894, 0.4853, 0.4504], ["O", "2i", 0.2597, -0.0014, 0.2302], ["O", "2i", 0.3213, 0.215, 0.0394], ["O", "2i", 0.4893, 0.3505, 0.6396], ["N", "2i", 0.294, 0.3419, 0.2622], ["N", "2i", 0.3944, 0.1973, 0.4162]], "relaxed_in": "r²SCAN+rVV10", "starting_structure": "a measured one from the Crystallography Open Database"}, "values": {"mean_charges_e": {"C": 0.37, "H": 0.1, "O": -1.2, "N": -1.27}, "charges_of_unlike_sites_e": {"C1": -0.06, "C2": -0.05, "C3": 0.02, "C4": -0.01, "C5": -0.03, "C6": 1.48, "C7": 0.0, "C8": 1.48, "C9": -0.03, "C10": -0.02, "C11": -0.05, "C12": -0.02, "C13": 1.47, "C14": 0.0, "C15": -0.06, "C16": 1.48, "C17": 0.72, "H1": 0.1, "H2": 0.09, "H3": 0.08, "H4": 0.11, "H5": 0.08, "H6": 0.08, "H7": 0.13, "H8": 0.07, "H9": 0.15, "H10": 0.11}, "mean_basin_volumes_Å3": {"C": 9.5, "H": 6.3, "O": 18.2, "N": 10.9}}, "ground_state": {"method": "r²SCAN+rVV10", "program": "our DFT code", "energy_above_hull_meV_per_atom": 226, "magnetic_order": "none"}, "notes_on_the_results": {"notes": ["The basins leave out 4% of the cell, where the density is under 0.001 electrons per bohr³.", "The remaining notes are on the crystal's structure and ground state.", "Its volume ends 7% smaller than in the measured structure from which it began. The calculation leaves out thermal and zero-point expansion."]}, "run_times": {"this_property": ["Our DFT code, r²SCAN+rVV10 single point with Bader charges (66 atoms, 60 k-points): 47 s on 16 vCPUs (AMD EPYC)."]}}